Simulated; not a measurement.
{"formula": "RbK2GaAs2", "space_group": "Ibam", "property": "effective masses", "method": {"name": "r²SCAN+rVV10 without spin–orbit coupling or phonons, as the bare bands' conductivity masses, averaged over each edge's carriers at 300 K", "program": "The DFT code and BoltzTraP2 26.3.1", "known_error": "In our tests against HSE06 with spin–orbit coupling, r²SCAN's mean masses were 8% off for the electrons of 12 semiconductors and 13% off for the holes of nine, which were mostly too light."}, "notes": ["A carrier's mass is the harmonic mean over directions.", "The distance to the next band is the least at one k-point, among the states within 0.1 eV of the edge."], "caution": "The crystal's structure or ground state is in some doubt; see the notes after the results.", "values": {"electron_mass_mₑ": 0.16, "electron_masses_by_direction_mₑ": {"along a": 0.14, "along c": 0.17, "along b": 0.18}, "electron_density_of_states_mass_mₑ": 0.15, "effective_density_of_conduction_states_at_300_K_per_cm3": 1.5e+18, "conduction_bottom_at": "Γ", "distance_to_the_next_conduction_band_eV": 1.2, "hole_mass_mₑ": 1.4, "hole_masses_by_direction_mₑ": {"along c": 0.91, "along a": 1.0, "along b": 8.4}, "hole_density_of_states_mass_mₑ": 2.2, "effective_density_of_valence_states_at_300_K_per_cm3": 8.4e+19, "valence_top_at": "Γ", "distance_to_the_next_valence_band_eV": 0.03}, "structure": {"cell": {"a": 8.328, "b": 13.71, "c": 6.772}, "sites": [["Rb", "4a", 0, 0, 0.25], ["K", "8j", 0.1868, 0.3209, 0], ["Ga", "4b", 0.5, 0, 0.25], ["As", "8j", 0.1723, 0.5914, 0]], "relaxed_in": "r²SCAN+rVV10", "starting_structure": "a calculated one from the Alexandria database"}, "ground_state": {"method": "r²SCAN+rVV10", "program": "dft", "energy_above_hull_meV_per_atom": 22, "magnetic_order": "none"}, "notes_on_the_results": {"notes": ["The remaining notes are on the crystal's structure and ground state.", "At its size, the gap in r²SCAN+rVV10 is typically 20 to 40% too narrow, by our tests, and can be under half the real one."]}, "run_times": {"this_property": ["r²SCAN+rVV10 single point with band energies, 6 runs (12 atoms, 72 k-points): from 6 s (bands at 30 k-points) to 67 s (bands at 320 k-points) on 16 vCPUs (Intel Xeon), summing to 2.7 min.", "r²SCAN+rVV10 single point with band energies (12 atoms, 72 k-points, bands at 1 k-point): 15 s on 4 vCPUs (Intel Xeon).", "BoltzTraP2, band interpolation and Boltzmann transport (12 atoms, 5 bands, 627 irreducible k-points): 11 s on 4 vCPUs (AMD EPYC).", "Together these used 45 vCPU-minutes."]}}